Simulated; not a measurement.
{"formula": "BaIn2Sn2", "space_group": "I4/mmm", "property": "orbital make-up of the electronic states", "method": {"name": "r²SCAN, with Löwdin's projections of the states", "program": "our DFT code", "known_error": "In our tests on 61 crystals, our DFT code and VASP agreed within 0.05 eV on a centre and 1 point on a share nine times in ten, but another choice of orbitals often changes a share by 10 to 60% of itself, and typically moves a centre by 0.1 eV, or by 0.3 for an early metal's d and 0.7 for a metal's p."}, "notes": ["Our DFT code projects the states on free atoms' orbitals, made orthogonal by Löwdin's method, and our own script averages over energy, so counts and shares are approximate.", "A shell's centre is the mean energy of the middle 80% of its filled states, over all its element's atoms, and its marks are the means around their 10% and 90% points. Its count includes its share of the bonds, so a formally empty shell has one too.", "Energies are from the Fermi level, and states are counted down to −17 eV. A shell may have gaps between its marks, so its centre is a mean and needn't be a level. Weight in a distant band can pull a mark far out, and the centre too.", "Densities of states are of both spins, and are converged to about 5%, except beside narrow peaks and in dips. Those at the Fermi level are averaged over about 0.1 eV, so beside a steep edge they take in its tail.", "The rest of the states lies in shells that aren't named, such as most elements' outer s, or in no orbital, as between the atoms. Most metals' empty p shells aren't projected on, so their neighbours' counts and shares take in part of that weight.", "The empty d shell of Ba is projected on for the shares, and not for the counts.", "The d shell of Ba is wide enough to take in part of the neighbours' states, so its weight at the Fermi level can be too high.", "These states are calculated without spin–orbit coupling, which would split Ba 5p, In 5p and Sn 5p.", "The remaining notes are on the crystal's structure and ground state.", "r²SCAN puts grey tin, the reference for Sn, about 0.1 eV per atom too far below white tin, the metal (against the real difference in Mehl et al., arXiv:2010.07168). So a metal's formation energy can be about 0.1 eV too high for each Sn atom, as our fit to measured intermetallics also finds, with a wide scatter. That changes its energy above the hull only where elemental Sn is a competing phase."], "values": {"filled_shells": {"Ba 5p": {"electrons_per_atom": 6.0, "centre_eV": -14.58, "lower_mark_eV": -14.6, "upper_mark_eV": -14.5}, "In 5s": {"electrons_per_atom": 1.1, "centre_eV": -6.09, "lower_mark_eV": -9.2, "upper_mark_eV": -2.6}, "In 5p": {"electrons_per_atom": 2.3, "centre_eV": -3.37, "lower_mark_eV": -8.3, "upper_mark_eV": -0.8}, "Sn 5s": {"electrons_per_atom": 1.5, "centre_eV": -7.07, "lower_mark_eV": -9.5, "upper_mark_eV": -2.2}, "Sn 5p": {"electrons_per_atom": 2.8, "centre_eV": -2.65, "lower_mark_eV": -6.9, "upper_mark_eV": -0.6}}, "states_at_the_fermi_level_per_eV_per_atom": 0.31, "mean_states_per_eV_per_atom_in_ranges_from_the_fermi_level": {"−1.5 to 0 eV": 0.42, "−0.3 to 0 eV": 0.34, "0 to 0.3 eV": 0.33, "0 to 1.5 eV": 0.48}, "shares_at_the_fermi_level_percent": {"Sn 5p": 45, "In 5p": 24, "Ba 5d": 13, "Sn 5s": 8, "In 5s": 5, "the rest": 5}, "states_at_the_fermi_level_per_eV_per_atom_of_its_element": {"Ba 5d": 0.21, "In 5s": 0.043, "In 5p": 0.19, "Sn 5s": 0.061, "Sn 5p": 0.35}}, "structure": {"cell": {"a": 5.316, "c": 11.125}, "sites": [["Ba", "2a", 0, 0, 0], ["In", "4e", 0, 0, 0.3735], ["Sn", "4d", 0, 0.5, 0.25]], "relaxed_in": "r²SCAN", "starting_structure": "a calculated one from the Open Quantum Materials Database"}, "ground_state": {"method": "r²SCAN", "program": "our DFT code", "energy_above_hull_meV_per_atom": 16, "magnetic_order": "none"}, "notes_on_the_results": {"notes": ["Within 1.5 eV of the Fermi level the density of states, per eV and atom and averaged over about 0.1 eV, is highest (0.96) at the upper end of that range. Within 1.5 eV of the Fermi level it is lowest (0.31) at the Fermi level."]}, "run_times": {"this_property": ["Our DFT code, r²SCAN single point with density of states, 2 runs (5 atoms, 8×8×8 k-mesh, 14×14×14 k-mesh for the density of states): 30 to 33 s each on 4 vCPUs (AMD EPYC).", "Of these, the runs added for the analysis of the shells (methods run: r²SCAN) used 2.0 vCPU-minutes.", "Of these, the runs added for the analysis of the Fermi level (methods run: r²SCAN) used 2.2 vCPU-minutes.", "A calculation may also rest on runs that weren't added for it."]}}